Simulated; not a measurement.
{"subject": "Segregation of Ru in place of Al to the coincidence interface of RuAl(110) with O-terminated α-quartz SiO2(0001)", "series": ["Guests in place of Al at the coincidence interface of RuAl(110) with O-terminated α-quartz SiO2(0001), in which the guest changes", "Ru in place of Al at the interfaces of RuAl (CsCl type), in which the other material or the faces that meet changes"], "method": "Plane-wave PAW r²SCAN, at a cutoff of 540 eV, with no spin–orbit coupling, zero-point energy or entropy. The periodic cell has 234 sites and one guest for every 1.26 nm² of the interface, 8.4 Å from its images. Its size is fixed, and its second interface, whose atoms are held, is 13.8 Å away across the RuAl. The learned potential PET-MAD proposed forms at the interface from 77 starts. r²SCAN relaxed 8 of those forms, mostly the likeliest to be lowest. The perfect crystal, in a cell of 128 sites, was searched likewise. A guest beside a vacancy wasn't tried, and a large one may lie lower there. Nor was it tried on the sites of the SiO2 or inside that, where it may lie lower. Relaxations ran to 0.015 eV/Å, looser than the program's default, on 3 k-points with a Gaussian smearing of 0.25 eV. Each energy is a single point on 19 k-points, at a smearing of 0.15 eV, with a search for lower electronic states, extrapolated to no smearing. In those the program solves a few k-points and interpolates to the rest, which isn't its default, and the search's trials take a coarser mesh. The other cells' meshes are about as dense. The other methods are such single points on r²SCAN's lowest structures, scaled to their own volume of RuAl: PBEsol (510 eV, lengths × 0.9975) and RPBE (510 eV, lengths × 1.0131). Neighbours are an element's atoms up to 1.25 times as far as its nearest. A segregation energy is a form's energy less that of the guest's lowest form in the perfect crystal, so a negative one means that the interface binds it. Whether the guest would dissolve or precipitate isn't tested.", "known_errors": "In our tests on 6 cases at interfaces, twice the area moved the lowest segregation energy by 0.04 eV on average (8% of the mean size, and at most 0.11 eV), and the change in the work of separation by 0.07 eV on average (8% of the mean size, and at most 0.18 eV). Harder searches on other potentials found a form over 0.05 eV lower, in the bulk or at the interface, in none of 20 random cases, and on the faces in 4 of 20. None of those tests had a compound wire or SiO2. ", "lab_check": "Too few measurements could be compared to pass or fail our segregation energies at interfaces. Against the only one, a loosely measured enthalpy at Al's interface with Al₂O₃, r²SCAN bound the guest too weakly, by 57% of the measured size.", "clean_interface": {"method": "r²SCAN", "surface_cells_of_wire_and_partner": [10, 6], "angle_between_their_shortest_lattice_vectors_deg": 0.0, "wire_strain_percent": 0, "partner_principal_strains_percent": [1.1, -1.0], "wire_thickness_A": 13.8, "partner_thickness_A": 10.7, "wire_atoms_in_a_full_layer": 20, "wire_atoms_added_at_the_interface": 12, "wires_outer_layers": [{"atoms": 12, "spacing_from_the_partners_first_layer_A": 1.12}], "pairs_across_the_interface": {"Al-O": {"shortest_A": 1.73, "within_2.24_A": {"pairs_per_nm2": 15.1, "mean_A": 1.89}}, "Al-Si": {"shortest_A": 2.64, "within_2.78_A": {"pairs_per_nm2": 0.8, "mean_A": 2.64}}, "Ru-O": {"shortest_A": 2.17, "within_2.54_A": {"pairs_per_nm2": 1.6, "mean_A": 2.18}}, "Ru-Si": {"shortest_A": 3.04, "within_3.08_A": {"pairs_per_nm2": 0.8, "mean_A": 3.04}}}, "work_of_separation_J_m2": 6.27, "parted_face": "The faces keep the interface's own arrangement or number of atoms, so they aren't both perfect.", "work_of_adhesion_against_a_perfect_face_J_m2": 5.44, "work_of_parting_one_layer_within_the_wire_J_m2": 3.55, "bonds_that_the_partners_bare_face_formed_A": {"O-O": [1.61, 1.61, 1.61, 1.61, 1.61, 1.62]}, "partner": "Every layer of it has distorted, by 0.17 to 1.03 Å.", "doubts": ["Some of these results are doubtful; see the notes after them."], "found_by": "learned potentials' searches over translations and the number of the wire's formula units, with the lowest forms relaxed in r²SCAN. The orientation and termination were chosen, and the interface was kept sharp.", "antisites": "The clean interface already has Ru on sites of the crystal's Al (2.4 to 2.6 Å from the plane). Sites here are named by their atoms in the clean cell. So a guest or vacancy in such an atom's place is really on the other sublattice, and its binding includes that antisite's removal, while the other element in its place restores the crystal's order.", "notes_on_the_results": {"doubts": ["It has an electronic state 0.10 eV a cell below the one in which it was relaxed."]}}, "doubts": ["Some of these results are doubtful; see the notes after them."], "in_the_perfect_crystal": [{"form": "in place of Al", "r²SCAN": {"site_without_the_guest": {"neighbours": "8 Ru at a mean 2.58 Å and 6 Al at a mean 2.98 Å", "Voronoi_volume_A3": 13.3}, "guest_to_neighbours_A": {"Ru": [2.59, 2.59, 2.59, 2.59, 2.59, 2.59, 2.6, 2.6], "Al": [2.99, 2.99, 2.99, 2.99, 2.99, 2.99]}, "guest_Voronoi_volume_A3": 13.4, "largest_move_of_the_host_A": 0.03, "guest_Bader_charge_e": 0.07, "guest_Hirshfeld_moment_muB": 1.43}, "PBEsol": {"guest_Hirshfeld_moment_muB": 1.18}, "RPBE": {"guest_Hirshfeld_moment_muB": 1.31}}], "at_the_interface": [{"form": "in place of Al, 2.6 Å from the plane", "such_places_per_nm2": 0.79, "r²SCAN": {"site_without_the_guest": {"neighbours": "7 Ru at a mean 2.57 Å and 6 Al at a mean 3.06 Å", "Voronoi_volume_A3": 14.6}, "guest_to_neighbours_A": {"Ru": [2.42, 2.45, 2.51, 2.65, 2.74, 2.75, 2.77], "Al": [2.8, 2.84, 2.85, 3.13, 3.17, 3.42]}, "guest_Voronoi_volume_A3": 14.8, "largest_move_of_the_host_A": 0.12, "guest_Bader_charge_e": -0.13, "guest_Hirshfeld_moment_muB": 0.92, "segregation_energy_eV": 0.01}, "PBEsol": {"guest_Hirshfeld_moment_muB": 0.0}, "RPBE": {"guest_Hirshfeld_moment_muB": 0.47}}, {"form": "in place of Al, 2.8 Å from the plane", "such_places_per_nm2": 0.79, "r²SCAN": {"site_without_the_guest": {"neighbours": "6 Ru at a mean 2.55 Å, 6 Al at a mean 2.83 Å and 1 O at a mean 3.23 Å", "Voronoi_volume_A3": 13.7}, "guest_to_neighbours_A": {"Al": [2.47, 2.69, 2.76, 2.86, 2.94, 3.06], "Ru": [2.53, 2.56, 2.56, 2.59, 2.63, 2.7], "O": [3.18]}, "guest_Voronoi_volume_A3": 13.7, "largest_move_of_the_host_A": 0.11, "guest_Bader_charge_e": -0.76, "guest_Hirshfeld_moment_muB": 0.75, "segregation_energy_eV": 0.06}}, {"form": "in place of Al, 0.6 Å from the plane", "such_places_per_nm2": 0.79, "r²SCAN": {"site_without_the_guest": {"neighbours": "1 O at a mean 1.89 Å and 6 Ru at a mean 2.65 Å", "Voronoi_volume_A3": 15.4}, "guest_to_neighbours_A": {"O": [2.19], "Ru": [2.47, 2.49, 2.56, 2.58, 2.65, 2.69], "Al": [2.91, 3.12]}, "guest_Voronoi_volume_A3": 15.7, "largest_move_of_the_host_A": 0.16, "guest_Bader_charge_e": 0.15, "guest_Hirshfeld_moment_muB": 0.35, "segregation_energy_eV": 0.17}}, {"form": "in place of Al, 2.8 Å from the plane", "such_places_per_nm2": 0.79, "r²SCAN": {"site_without_the_guest": {"neighbours": "6 Ru at a mean 2.55 Å, 6 Al at a mean 2.84 Å and 1 O at a mean 3.23 Å", "Voronoi_volume_A3": 13.8}, "guest_to_neighbours_A": {"Al": [2.46, 2.83, 2.83, 2.86, 2.9, 3.03], "Ru": [2.49, 2.54, 2.56, 2.56, 2.59, 2.73], "O": [3.23, 3.95]}, "guest_Voronoi_volume_A3": 13.7, "largest_move_of_the_host_A": 0.12, "guest_Bader_charge_e": -0.6, "guest_Hirshfeld_moment_muB": 0.9, "segregation_energy_eV": 0.18}}, {"form": "in place of Al, 2.6 Å from the plane (the roomiest site)", "such_places_per_nm2": 0.79, "r²SCAN": {"site_without_the_guest": {"neighbours": "7 Ru at a mean 2.65 Å and 5 Al at a mean 3.15 Å", "Voronoi_volume_A3": 17.2}, "guest_to_neighbours_A": {"Ru": [2.54, 2.55, 2.56, 2.59, 2.64, 2.65, 2.95], "Al": [2.99, 3.06, 3.09, 3.19, 3.5, 3.57]}, "guest_Voronoi_volume_A3": 17.4, "largest_move_of_the_host_A": 0.09, "guest_Bader_charge_e": 0.08, "guest_Hirshfeld_moment_muB": 1.39, "segregation_energy_eV": 0.39}}, {"form": "in place of Al, 2.6 Å from the plane", "such_places_per_nm2": 0.79, "r²SCAN": {"site_without_the_guest": {"neighbours": "7 Ru at a mean 2.55 Å, 6 Al at a mean 3.18 Å and 2 O at a mean 3.56 Å", "Voronoi_volume_A3": 14.6}, "guest_to_neighbours_A": {"Ru": [2.44, 2.47, 2.49, 2.57, 2.66, 2.66, 2.69], "Al": [2.86, 3.0, 3.13, 3.28, 3.34, 3.42], "O": [3.28, 3.58]}, "guest_Voronoi_volume_A3": 14.8, "largest_move_of_the_host_A": 0.11, "guest_Bader_charge_e": 0.0, "guest_Hirshfeld_moment_muB": 1.21, "segregation_energy_eV": 0.4}}, {"form": "in place of Al, 0.3 Å from the plane (the tightest site)", "such_places_per_nm2": 0.79, "r²SCAN": {"site_without_the_guest": {"neighbours": "3 O at a mean 1.99 Å", "Voronoi_volume_A3": 12.7}, "guest_to_neighbours_A": {"O": [2.21, 2.37, 2.51], "Ru": [2.49, 2.49, 2.69, 2.7], "Al": [2.8, 3.15, 3.33, 3.42]}, "guest_Voronoi_volume_A3": 14.8, "largest_move_of_the_host_A": 0.34, "guest_Bader_charge_e": 0.44, "guest_Hirshfeld_moment_muB": 1.26, "segregation_energy_eV": 0.84}}], "lowest_form": {"segregation_energy_eV": {"r²SCAN": 0.01, "PBEsol": -0.22, "RPBE": -0.1}, "agreement": "In PBEsol and RPBE the interface binds the guest. In r²SCAN the value is within 0.05 eV of zero. They span 0.23 eV, or 105% of the largest."}, "cohesion": {"method": "The cell is parted between its two materials by 13 Å of vacuum, with a dipole correction, and relaxed. The change in the work of separation is the guest's energy on the faces less that in its lowest form at the interface (Rice and Wang's measure), so a positive one strengthens it and a negative one embrittles it. This is ideal brittle parting, with no plasticity, and it matters only as far as the guest gathers there. r²SCAN relaxed 6 of the potential's forms on the faces. The two materials stay joined at the cell's second interface.", "lab_check": "This sort missed its lab check, of the sign of a guest's effect on adhesion. With the guest in the lowest form that counted on either face, r²SCAN (in some cases r²SCAN+rVV10) had the right sign in 12 of 13 cases where it lowers a measured adhesion, and in 6 of 11 where it raises one (3 of 11 before we found values on oxides' faces unsound, and stopped counting them). With the guest kept on the wire's face those were 9 of 13 and 9 of 11. Most of the measurements are loose, and a bare face can be far more reactive than a real one.", "doubts": ["The bare oxygen-rich face is far more reactive than a real one, and the lowest way of pairing its oxygens wasn't searched for.", "Some of these results are doubtful; see the notes after them."], "with_the_guest_on_the_face_of_the_wire": {"form": "in place of Al, 2.0 Å beneath the outermost plane of the face of RuAl", "r²SCAN": {"site_without_the_guest": {"neighbours": "6 Ru at a mean 2.58 Å and 6 Al at a mean 2.92 Å", "Voronoi_volume_A3": 15.7}, "guest_to_neighbours_A": {"Al": [2.46, 2.46, 2.88, 2.9, 3.05, 3.05], "Ru": [2.6, 2.6, 2.61, 2.62, 2.66, 2.66]}, "guest_Voronoi_volume_A3": 14.1, "largest_move_of_the_host_A": 0.44, "guest_Bader_charge_e": -0.92, "guest_Hirshfeld_moment_muB": 0.19, "change_in_work_function_eV": 0.1}, "PBEsol": {"guest_Hirshfeld_moment_muB": 0.0}, "RPBE": {"guest_Hirshfeld_moment_muB": 0.0}}, "with_the_guest_on_the_face_of_the_other_material": "No value is given. That parting may be the easier one.", "notes_on_the_results": {"doubts": ["In r²SCAN and RPBE, on the faces, the cell without the guest is magnetic, which may be an artefact.", "The clean RuAl parts more easily within itself, so this isn't where the joint would break, and its own atoms may also gain by staying on the other face.", "So its faces are metastable, and the value of a guest that disturbs them is unsure by up to about 1.3 eV."]}}, "structure": {"about": "The lowest form at the interface, relaxed in r²SCAN, in Å, from the guest outwards. The interface is normal to z.", "cell": [[0.0, 8.436, 0.0], [-14.914, 0.0, 0.0], [-0.48, -0.466, 24.499]], "atoms": "Ru 0.00 0.00 0.00; Ru -1.83 -0.12 1.58; Ru 1.25 -2.09 -0.27; Ru 1.27 2.16 -0.15; Ru 1.23 0.02 -2.35; Ru -1.77 -2.07 -0.27; Ru -1.78 0.00 -2.09; Ru -1.85 2.04 -0.25; Al -0.34 2.22 1.67; Al -0.15 -2.08 1.92; Al 2.81 0.14 -0.43; Al -0.25 2.09 -2.32; Al -0.25 -2.09 -2.37; Al 2.62 -1.34 1.76; O 1.22 -1.40 3.03; Ru -3.56 -0.02 -0.08; Al 2.85 1.95 1.86; O 2.82 0.34 2.80; Al 2.76 2.12 -2.33; Al 2.74 -2.09 -2.39; Ru -0.33 -4.18 -0.11; Al -3.03 2.19 2.15; Si 1.77 -0.17 3.96; Al -3.33 -2.15 1.80; O -1.44 2.75 3.06; Al -0.30 0.00 -4.42; O -2.97 0.74 3.24; Al -3.26 -2.13 -2.33; Al -3.30 2.08 -2.34; Ru 4.09 -2.04 -0.09; O -0.20 -3.47 2.97; O 0.67 0.91 4.44; Ru 4.35 2.16 -0.09; Ru 4.28 0.01 -2.37; Ru 1.21 4.21 -2.22; Ru 1.22 2.10 -4.42; Al 2.78 4.22 -0.14; Ru -1.73 4.20 -2.22; Ru 1.23 -2.10 -4.44; Ru -2.92 -4.21 0.03; Ru -1.76 2.12 -4.39; Ru -1.76 -2.14 -4.39; Al 2.73 0.00 -4.44; Ru -4.79 2.15 0.00; Ru -4.81 -2.23 -0.18; Ru -4.78 -0.03 -2.30; O 2.94 3.04 3.22; Al -3.21 -0.01 -4.41; Si -3.77 -0.36 4.11; O -4.49 -1.44 3.11; Al 5.71 -0.05 -0.18; Si -0.93 4.01 3.98; O 2.52 -0.76 5.26; O -2.75 -1.14 5.11; Si 0.41 1.93 5.70; Al -0.23 4.21 -4.39; O 0.06 3.39 5.10; Ru -6.17 -0.03 -0.17; Al 5.52 -2.41 1.88; O -2.17 -3.69 4.72; Ru 4.15 4.24 -2.34; O 3.31 -3.11 4.48; Ru -4.74 3.96 1.65; Ru 4.21 -2.11 -4.45; Ru 4.20 2.11 -4.46; Al 5.69 -2.11 -2.29; Al 5.68 2.13 -2.39; Ru -4.67 4.19 -2.15; Ru 1.23 -0.02 -6.53; Si -2.19 -2.48 5.81; Al 2.69 4.22 -4.45; Al -6.12 -1.80 2.08; O 5.68 -1.42 3.30; Ru -1.78 0.00 -6.53; O -0.69 -2.25 6.37; Ru -4.75 2.07 -4.39; Ru -4.74 -2.11 -4.39; O -0.83 1.40 6.61; Al -0.30 -2.10 -6.54; Si 4.02 3.98 3.91; Al -0.25 2.08 -6.55; Si 3.01 -2.21 5.78; Al -3.28 4.20 -4.41; Al 6.00 2.95 1.87; Al -6.23 2.13 -2.29; O -4.88 0.44 4.97; Al 5.64 -4.10 -0.40; Al -6.59 1.47 1.93; Al -6.26 -2.15 -2.33; O 1.76 2.05 6.56; O 5.22 -4.08 2.81; Al 5.71 0.00 -4.47; Al 2.67 2.11 -6.54; Ru 7.10 2.09 -0.18; O 5.81 0.89 4.50; Al 2.73 -2.12 -6.58; O -3.35 2.12 6.31; Ru 7.19 -2.11 -0.06; O 1.86 -2.84 6.74; Ru 7.21 0.00 -2.28; O -6.98 -0.05 2.96; Al -3.23 -2.13 -6.53; O -6.07 -3.44 3.02; Al -3.27 2.11 -6.53; Al -6.25 -0.02 -4.45; Al -6.44 4.20 -0.23; O 4.76 3.24 5.13; Ru 4.19 0.00 -6.54; Si 6.67 -0.40 3.99; Si -4.87 1.83 5.80; Ru 1.19 4.22 -6.55; Si -2.22 1.68 7.39; O -5.45 3.03 4.87; Ru -1.72 4.19 -6.49; Si 0.43 -2.66 7.48; Ru -4.71 -0.02 -6.54; O 4.29 1.23 6.72; Si 5.38 1.87 5.72; O 4.39 -2.02 6.60; Si 2.92 1.51 7.55; O -3.14 -2.91 7.05; Al 5.67 4.21 -4.41; O -7.45 2.73 3.12; O -2.63 0.32 8.17; Al -0.29 0.00 -8.59; O 2.49 0.12 8.23; Si -6.60 3.84 4.03; Ru 7.19 4.21 -2.34; Al -6.19 4.21 -4.39; Ru 7.18 -2.12 -4.42; Ru 7.20 2.10 -4.43; O 0.49 -1.49 8.59; O -5.60 -2.41 6.37; Ru 4.20 4.20 -6.53; Al 5.69 -2.11 -6.54; Al 5.70 2.09 -6.55; Ru 1.19 -2.10 -8.67; Al 2.73 -0.01 -8.65; Ru 1.25 2.08 -8.74; Ru -1.77 2.09 -8.66; Ru -4.74 4.21 -6.51; Ru -1.76 -2.11 -8.71; O 0.02 -4.03 8.24; O -2.07 2.88 8.47; Al -6.20 2.10 -6.53; Al -6.24 -2.11 -6.53; Al -3.25 -0.02 -8.69; O -7.55 -1.08 5.29; O -5.77 1.58 7.11; Si -4.62 -2.65 7.63; Si 1.46 -0.44 9.34; O 3.14 2.59 8.73; O 6.69 2.25 6.56; Al -0.28 4.21 -8.68; Si -7.17 -2.47 5.99; Ru 7.20 -0.01 -6.55; Si 5.35 -2.52 7.79; O -7.50 -3.77 5.08; Ru 4.15 2.13 -8.66; O -4.62 -1.36 8.61; Al 2.64 4.24 -8.60; Ru 4.25 -2.16 -8.74; Si -3.61 -0.30 9.31; O 0.60 0.76 9.97; Al -3.13 4.23 -8.52; Ru -4.73 -2.16 -8.68; Si -1.08 3.85 9.30; Ru -4.76 2.19 -8.79; Al 5.63 0.04 -8.57; O 6.88 -2.63 7.34; O 4.88 -3.98 8.27; Ru 7.18 4.21 -6.47; O 5.30 -1.46 9.01; Al -6.16 -0.01 -8.59; O -5.13 -3.95 8.44; O -1.86 -3.35 9.98; Ru 1.13 0.08 -10.67; Si -7.25 1.75 7.73; O 2.27 -1.10 10.55; Si 3.94 3.81 9.40; Ru -1.51 -0.06 -10.79; Al -0.33 2.39 -10.63; O -2.81 -1.04 10.50; O -4.47 0.90 9.94; O -0.43 3.02 10.52; O 7.12 0.36 8.33; Al -0.26 -2.38 -10.71; O 2.96 -3.51 9.99; Al 2.63 -1.96 -10.59; Al 5.75 4.19 -8.55; Al -3.12 1.82 -10.70; Si 0.29 1.75 11.20; Al -3.28 -1.94 -10.72; Si 6.26 -0.29 9.54; Al -6.34 4.26 -8.51; Ru 7.15 -2.06 -8.70; Ru 7.24 2.07 -8.65; Al 2.80 2.01 -10.97; O 5.31 0.82 10.22; Ru 4.28 -0.03 -10.74; Si -2.25 -2.38 11.22; Ru 1.42 4.20 -10.83; O -7.19 2.86 8.90; Si 2.81 -2.46 11.21; Ru -4.89 0.01 -10.76; Ru -2.07 4.22 -10.85; Si -6.16 3.92 9.54; Ru 4.23 4.18 -10.55; O 4.87 3.32 10.65; Al 5.73 2.06 -10.54; Ru -4.75 4.07 -10.46; O -0.14 1.44 -12.16; Si -4.75 1.82 11.24; O 1.55 2.30 12.05; O -5.34 3.24 10.74; O -1.04 -1.96 12.23; Al -6.16 -2.25 -10.66; Al 5.61 -2.18 -11.01; Si 5.20 1.93 11.36; O 2.22 -2.59 -12.21; Ru 7.15 -0.12 -10.54; O -7.04 -3.31 10.15; O -3.45 2.10 12.16; Al -6.42 2.09 -10.95; O 4.14 -2.11 12.07; O 4.53 2.00 -12.03; O -3.30 -3.16 12.19; O -7.63 -0.82 10.66; Ru 7.17 4.22 -10.64; Si -7.14 -2.20 11.30; O -5.85 1.08 12.19; O -5.83 -2.06 12.23; O 7.20 -2.22 -12.00; O 6.97 2.46 -12.13"}, "notes_on_the_results": {"doubts": ["In r²SCAN and RPBE, at the interface, the cell without the guest is magnetic, which may be an artefact."]}, "run_times": ["relaxations with the learned potential PET-MAD, which propose the guest's sites, 3 runs (128 to 234 atoms): 71 to 791 s each on 16 vCPUs (AMD EPYC, Intel Xeon).", "r²SCAN relaxation, 3 runs (128 atoms): 159 to 315 s each on 8 vCPUs (AMD EPYC).", "r²SCAN single point, with a search for lower electronic states, in the DFT code, 12 runs (128 to 234 atoms): 33 to 361 s each on one H100.", "r²SCAN single point, with a search for lower electronic states, in the DFT code, 2 runs (128 atoms): 32 to 49 s each on one H200.", "PBEsol stresses of the perfect crystal, for its lattice, in the DFT code (2 atoms): 5 s on 16 vCPUs (AMD EPYC).", "PBEsol single point, with a search for lower electronic states, in the DFT code, 2 runs (128 atoms): 25 s each on one H200.", "RPBE stresses of the perfect crystal, for its lattice, in the DFT code (2 atoms): 5 s on 16 vCPUs (AMD EPYC).", "RPBE single point, with a search for lower electronic states, in the DFT code, 2 runs (128 atoms): 22 to 24 s each on one H200.", "r²SCAN relaxation, 17 runs (234 atoms): 197 to 5,319 s each on 16 vCPUs (AMD EPYC, AMD EPYC 9755, Intel Xeon).", "r²SCAN single point, with a search for lower electronic states, in the DFT code, 8 runs (234 atoms): 1,563 to 5,058 s each on 32 vCPUs (AMD EPYC, Intel Xeon).", "PBEsol single point, with a search for lower electronic states, in the DFT code, 4 runs (234 atoms): 46 to 64 s each on one H100.", "PBEsol single point, with a search for lower electronic states, in the DFT code (234 atoms): 530 s on 32 vCPUs (Intel Xeon).", "RPBE single point, with a search for lower electronic states, in the DFT code, 4 runs (234 atoms): 59 to 126 s each on one H100.", "RPBE single point, with a search for lower electronic states, in the DFT code (234 atoms): 902 s on 32 vCPUs (AMD EPYC).", "r²SCAN relaxation, in which at least one calculation stopped for want of memory: 857 s on 16 vCPUs (AMD EPYC).", "r²SCAN relaxation (234 atoms): 1,301 s on 32 vCPUs (Intel Xeon).", "r²SCAN relaxation, 9 runs (234 atoms): 56 to 129 s each on one H100."]}